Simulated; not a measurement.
{"formula": "Zr3NiRh2Ga3", "space_group": "P-62m", "property": "plasma frequency and Fermi velocity", "method": {"name": "r²SCAN", "program": "The DFT code and BoltzTraP2 26.3.1", "known_error": "In our tests on 28 metals, its plasma frequencies missed the measured ones by 13% in the median and were mostly too high, most of all in the magnets Fe and FeSn, at 1.7 and 2.6 times the measured."}, "notes": ["BoltzTraP2 interpolated the bands from 294 irreducible k-points. The sums over the Fermi surface are at 300 K, without spin–orbit coupling. The plasma frequency is Drude's, unscreened. All electrons are taken to have one mean free path λ, which isn't calculated. Correlations that make electrons heavier are left out."], "values": {"plasma_frequency_eV": 3.26, "rms_fermi_velocity_1e5_m_per_s": 3.72, "resistivity_times_mean_free_path_1e-16_ohm_m2": 18.8, "lowest_plasma_frequency_eV": 1.72, "highest_plasma_frequency_eV": 5.1, "resistivity_times_mean_free_path_along_best_axis_1e-16_ohm_m2": 8.13, "resistivity_times_mean_free_path_along_worst_axis_1e-16_ohm_m2": 54.8}, "structure": {"cell": {"a": 7.093, "c": 3.403}, "sites": [["Zr", "3f", 0.399, 0, 0], ["Ni", "1a", 0, 0, 0], ["Rh", "2d", "1/3", "2/3", 0.5], ["Ga", "3g", 0.7456, 0, 0.5]], "relaxed_in": "r²SCAN", "starting_structure": "a calculated one from the Open Quantum Materials Database"}, "ground_state": {"method": "r²SCAN", "program": "dft", "energy_above_hull_meV_per_atom": 0, "magnetic_order": "none"}, "notes_on_the_results": {"notes": ["The plasma frequency is 1.72 eV in the ab plane and 5.10 along c, with a root mean square of 3.26. On their own k-mesh, these sums have 0.48 states per eV and atom at the Fermi level.", "The resistivity times λ is 54.8 × 10⁻¹⁶ Ω m² in the ab plane and 8.13 along c, with a harmonic mean of 18.8."]}, "run_times": {"this_property": ["r²SCAN single point with band energies (9 atoms, 432 k-points, bands at 64 k-points): 27 s on 4 vCPUs (AMD EPYC).", "r²SCAN single point with band energies, 4 runs (9 atoms, 432 k-points): from 13 s (bands at 140 k-points) to 22 s (bands at 320 k-points) on 16 vCPUs (AMD EPYC), summing to 71 s.", "BoltzTraP2, band interpolation and Boltzmann transport, 3 runs (9 atoms, 6 bands): from 5 s (64 irreducible k-points) to 6 s (294 irreducible k-points) on 4 vCPUs (AMD EPYC), summing to 17 s.", "Together these used 22 vCPU-minutes."]}}